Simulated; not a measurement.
{"formula": "C6H12MnN8O4", "space_group": "P-1", "property": "electronic permittivity and Born charges", "method": {"name": "HSE06 perturbation theory, with the ions held, on the structure from r²SCAN+rVV10, in its magnetic order", "program": "dft", "known_error": "In our tests of HSE06 on 15 magnetic insulators, beside four in which it gave no value or didn't finish, the electronic permittivity was typically 6% from the measured one, and no crystal's mean error was much over 10%, except in two compounds of Eu, whose values were 20 and 51% too high, but no tested crystal was molecular or hydrogen-bonded or was made of layers or chains."}, "notes": ["The indices and the reflectance, at normal incidence, hold well below the gap and above the vibrations, and the polarisability is by Clausius and Mossotti's relation. A single permittivity is a mean over directions, and the single index and the reflectance follow from the mean electronic permittivity. The principal indices are listed lowest first, and the birefringence is their spread.", "Tensors have x along a and y in the plane of a and b, and a Born tensor is that of the atom at its site's listed position, with a row for each direction of the field. An element's sites are numbered in the structure's order.", "The structure's stability wasn't tested in HSE06.", "The remaining notes are on the crystal's structure and ground state.", "r²SCAN makes azides too stable beside N₂. So an azide can seem stable though the real one would release energy by giving off N₂.", "Without a U, the gap in r²SCAN+rVV10 of a compound with moments on an open d shell can be several times too narrow.", "r²SCAN+rVV10 can choose the wrong magnetic order, or give one to a crystal that really has none."], "caution": "Some of these results are doubtful; see the notes after them.", "structure": {"cell": {"a": 5.418, "b": 8.188, "c": 7.5, "alpha": 62.84, "beta": 88.95, "gamma": 87.11}, "sites": [["Mn", "1a", 0, 0, 0], ["C", "2i", 0.1612, 0.5067, 0.3516], ["C", "2i", 0.212, 0.3966, 0.5508], ["C", "2i", 0.3227, 0.5142, 0.1875], ["O", "2i", 0.1075, 0.2774, 0.8844], ["O", "2i", 0.2807, 0.9152, 0.2263], ["N", "2i", 0.0543, 0.388, 0.697], ["N", "2i", 0.1647, 0.7962, 0.6227], ["N", "2i", 0.2099, 0.8784, 0.7086], ["N", "2i", 0.2562, 0.9608, 0.7983], ["H", "2i", 0.3828, 0.6537, 0.0966], ["H", "2i", 0.2322, 0.8823, 0.3655], ["H", "2i", 0.2205, 0.4749, 0.0896], ["H", "2i", 0.3778, 0.3088, 0.602], ["H", "2i", 0.4413, -0.0262, 0.2049], ["H", "2i", 0.4841, 0.421, 0.2489]], "relaxed_in": "r²SCAN+rVV10", "starting_structure": "a measured one from the Crystallography Open Database"}, "values": {"electronic_permittivity": 3.05, "refractive_index": 1.75, "principal_refractive_indices": [1.564, 1.74, 1.919], "birefringence": 0.355, "reflectance_below_the_gap": 0.074, "electronic_polarisability_Å3_per_formula_unit": 28.7, "electronic_permittivity_tensor": [[2.47, -0.11, 0], [-0.11, 3.01, -0.03], [0, -0.03, 3.68]], "born_charges_e": [{"site": "Mn", "mean": 2.61, "tensor": [[1.97, -0.13, 0.35], [-0.18, 2.67, 0.44], [-0.34, -0.88, 3.19]]}, {"site": "C1", "mean": 0.22, "tensor": [[0.11, 0.04, -0.6], [0.29, 0.17, 0.5], [-0.75, 0.44, 0.4]]}, {"site": "C2", "mean": -0.04, "tensor": [[-0.01, -0.06, 0.4], [-0.09, 0.15, -0.25], [0.3, -0.23, -0.26]]}, {"site": "C3", "mean": -0.13, "tensor": [[-0.03, -0.04, 0.21], [-0.03, -0.06, -0.12], [0.04, -0.03, -0.29]]}, {"site": "O1", "mean": -1.48, "tensor": [[-0.65, 0.03, -0.26], [0.14, -1.01, 0.84], [-0.36, 0.75, -2.79]]}, {"site": "O2", "mean": -1.36, "tensor": [[-1.52, -0.13, -0.12], [-0.17, -1.0, -0.26], [-0.05, 0.09, -1.57]]}, {"site": "N1", "mean": 0.93, "tensor": [[0.29, -0.11, 0.24], [-0.36, 0.2, -0.83], [0.78, -0.47, 2.31]]}, {"site": "N2", "mean": -1.25, "tensor": [[-0.38, -0.12, -0.09], [-0.48, -2.08, -1.12], [-0.3, -1.21, -1.3]]}, {"site": "N3", "mean": 1.45, "tensor": [[0.01, 0.4, 0.29], [1.01, 3.1, 1.83], [0.75, 2.19, 1.25]]}, {"site": "N4", "mean": -1.53, "tensor": [[-0.91, -0.25, -0.1], [-0.5, -2.27, -1.06], [-0.2, -1.06, -1.41]]}, {"site": "H1", "mean": 0.12, "tensor": [[0.11, 0, 0.07], [0.01, 0.05, 0.01], [0.12, -0.08, 0.19]]}, {"site": "H2", "mean": 0.66, "tensor": [[0.33, -0.07, -0.13], [-0.16, 0.4, 0.43], [-0.31, 0.09, 1.26]]}, {"site": "H3", "mean": 0.08, "tensor": [[0.02, 0.03, -0.01], [0.02, 0.09, -0.07], [0.02, 0.01, 0.13]]}, {"site": "H4", "mean": 0.21, "tensor": [[0.27, 0.02, 0.05], [-0.05, 0.25, -0.05], [0.06, -0.02, 0.13]]}, {"site": "H5", "mean": 0.72, "tensor": [[1.29, 0.31, -0.09], [0.5, 0.53, -0.07], [0.06, -0.08, 0.33]]}, {"site": "H6", "mean": 0.09, "tensor": [[0.11, 0.03, -0.04], [-0.05, 0.14, 0], [0.01, 0.04, 0.03]]}]}, "ground_state": {"method": "r²SCAN+rVV10", "program": "dft", "energy_above_hull_meV_per_atom": 356, "magnetic_order": "antiferromagnetic"}, "notes_on_the_results": {"notes": ["Where the gap without exact exchange is narrow or closed, as it is here, HSE06's electronic permittivity can be far off.", "The remaining notes are on the crystal's structure and ground state.", "The crystal's relaxation moved far from the starting structure.", "Its volume ends 5% smaller than in the measured structure from which it began. The calculation leaves out thermal and zero-point expansion."]}, "run_times": {"this_property": ["HSE06 single point (62 atoms, 16 k-points, spin-polarised): 99 s on 16 vCPUs (AMD EPYC).", "HSE06 DFPT permittivity and Born charges with their ground state (62 atoms, 16 k-points, further k-points of its own for the field's response, spin-polarised): 17 min on 32 vCPUs (AMD EPYC).", "Together these used 9.4 vCPU-hours."]}}